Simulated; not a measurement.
{"formula": "TlGdI4", "space_group": "P-1", "property": "magnetic ground state among collinear orders", "method": {"name": "r²SCAN+rVV10", "program": "dft", "known_error": "On compounds whose moments are Gd's in our tests, it told rightly whether a magnet has a net moment or is an antiferromagnet in 74 of 88, and gave a net moment to 14 of the 68 antiferromagnets. Its competing phases and elements may have used any of our builds. Put on one zero, their energies agreed within 0.13 meV per atom in nine of ten, but about one magnetic run in fifty ended in another state."}, "notes": ["The moments are spins alone, and a site's is that within a sphere whose radius is about 0.4 of its atom's shortest bond.", "The values with spin–orbit coupling rest on a further run, with no atom moved and the spins started along c. All the others leave it out.", "Without spin–orbit coupling, the gap in r²SCAN+rVV10 of a halide of Tl or Pb is typically about 10% too narrow.", "With spin–orbit coupling a gap in r²SCAN+rVV10 is usually too narrow, so it needn't be nearer the real one than the gap without."], "caution": "Some of these results are doubtful; see the notes after them.", "values": {"magnetic_order": "ferromagnetic", "kind_of_order_is_decided_in_this_method": false, "net_moment_μB_per_formula_unit": 7.0, "magnetisation_T": 0.35, "site_moments_μB": {"Gd": 7.02}, "with_spin_orbit": {"sizes_of_spin_moments_μB": {"Gd": 6.99}, "net_spin_moment_μB_per_formula_unit": 6.98}, "without_it_on_the_same_k_points": {"sizes_of_spin_moments_μB": {"Gd": 7.02}, "net_spin_moment_μB_per_formula_unit": 7.0}, "list_of_orders": [{"order": "spins opposed in all of the Gd–Gd pairs at 4.67 Å, none at 5.02 Å and none at 8.44 Å", "energy_meV_per_magnetic_atom": -0.2}, {"order": "spins opposed in all of the Gd–Gd pairs at 4.67 Å, none at 5.02 Å and all at 8.44 Å", "energy_meV_per_magnetic_atom": -0.2}, {"order": "spins opposed in none of the Gd–Gd pairs at 4.67 Å, none at 5.02 Å and all at 8.44 Å", "energy_meV_per_magnetic_atom": 0.0}, {"order": "spins opposed in all of the Gd–Gd pairs at 4.67 Å, all at 5.02 Å and all at 8.44 Å", "energy_meV_per_magnetic_atom": 0.0}, {"order": "parallel spins", "energy_meV_per_magnetic_atom": 0}]}, "structure": {"cell": {"a": 7.301, "b": 7.774, "c": 8.437, "alpha": 89, "beta": 90.35, "gamma": 80.87}, "sites": [["Tl", "2i", 0.2135, 0.1835, 0.0526], ["Gd", "2i", 0.2001, 0.6978, 0.4409], ["I", "2i", 0.0808, 0.498, 0.7377], ["I", "2i", 0.1093, 0.9981, 0.6963], ["I", "2i", 0.3683, 0.7506, 0.1196], ["I", "2i", 0.4225, 0.3004, 0.3974]], "relaxed_in": "r²SCAN+rVV10", "starting_structure": "a calculated one from the Open Quantum Materials Database"}, "ground_state": {"method": "r²SCAN+rVV10", "program": "dft", "energy_above_hull_meV_per_atom": 20}, "notes_on_the_results": {"notes": ["By their coarse meshes of k-points, the list's energies can be several meV off.", "The lowest orders that were compared lie within 1 meV per magnetic atom of each other, so in this method the crystal would order only below about 10 K, if at all, unless other pairs of spins couple more strongly.", "The magnetic order is undecided, since the lowest states are too close to rank with confidence. One of them has opposed spins and no net moment, and the values are for another.", "No state is clearly lower than this one, of those found from 16 collinear starts. The list's distances and energies, per Gd, are from rougher runs with fewer k-points, on the structure relaxed from parallel spins. With the full k-points, and relaxed only where that promised a gain, the best other state lies 0.2 meV per Gd lower. That is so slight that parallel spins are shown by convention. The list leaves out further states, from 0.0 up."]}}